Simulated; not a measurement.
{"formula": "C16H17NO3S2", "space_group": "P-1", "property": "electric field gradients and quadrupole couplings", "method": {"name": "r²SCAN+rVV10", "program": "dft", "known_error": "In our tests on 74 crystals, 83 quadrupole couplings of various elements lay typically 10% from the measured ones, and within 25% four times in five, though small ones can be far off."}, "notes": ["The gradients are for atoms at rest. Vzz is the tensor's principal value of largest size. A coupling is the size of eQVzz/h, for the isotope's tabulated quadrupole moment Q (Stone, IAEA, INDC(NDS)-0833, 2021). A site's number counts its element's sites in the structure's order.", "Our tests had no ²H, and no ¹⁴N in a molecule. Where water or a CH₃, NH₃ or NH₄ group turns, a measured coupling is an average, and can be far smaller.", "The remaining notes are on the crystal's structure and ground state.", "In a crystal of molecules, the gap in r²SCAN+rVV10 was typically 35 to 45% narrower than by G₀W₀ in our tests."], "caution": "Some of these results are doubtful; see the notes after them.", "structure": {"cell": {"a": 6.629, "b": 7.862, "c": 15.033, "alpha": 74.96, "beta": 88.9, "gamma": 78.01}, "sites": [["C", "2i", 0.0208, 0.3017, 0.399], ["C", "2i", 0.035, 0.9581, 0.6462], ["C", "2i", 0.0535, 0.329, 0.8432], ["C", "2i", 0.0656, 0.2728, 0.948], ["C", "2i", 0.0829, 0.173, 0.3494], ["C", "2i", 0.1529, 0.6979, 0.5478], ["C", "2i", 0.2073, 0.9586, 0.5926], ["C", "2i", 0.2179, 0.4425, 0.8183], ["C", "2i", 0.2666, 0.1814, 0.2974], ["C", "2i", 0.2611, 0.2261, 0.6238], ["C", "2i", 0.2664, 0.8278, 0.5437], ["C", "2i", 0.2977, 0.4517, 0.3436], ["C", "2i", 0.342, 0.0468, 0.2438], ["C", "2i", 0.368, 0.316, 0.2956], ["C", "2i", 0.3724, 0.1932, 0.0542], ["C", "2i", 0.392, 0.3436, 0.8894], ["H", "2i", -0.0135, 0.0605, 0.6827], ["H", "2i", 0.0362, 0.6293, 0.0221], ["H", "2i", 0.0263, 0.1417, 0.9763], ["H", "2i", 0.0928, 0.2083, 0.8178], ["H", "2i", 0.1014, 0.5989, 0.1828], ["H", "2i", 0.1069, 0.3008, 0.5978], ["H", "2i", 0.1588, 0.578, 0.8267], ["H", "2i", 0.1954, 0.5989, 0.5087], ["H", "2i", 0.2602, 0.1757, 0.6988], ["H", "2i", 0.2706, 0.4548, 0.7482], ["H", "2i", 0.3298, 0.9103, 0.2806], ["H", "2i", 0.3729, 0.3119, 0.6068], ["H", "2i", 0.4005, 0.8342, 0.5016], ["H", "2i", 0.4842, 0.431, 0.907], ["H", "2i", 0.5056, 0.3268, 0.2564], ["H", "2i", 0.5013, 0.0488, 0.2237], ["H", "2i", 0.4961, 0.2343, 0.8683], ["O", "2i", 0.1281, 0.4332, 0.397], ["O", "2i", 0.3276, 0.0819, 0.5821], ["O", "2i", 0.3714, 0.582, 0.3421], ["N", "2i", 0.2825, 0.2659, 0.9709], ["S", "2i", 0.1941, 0.1062, 0.136], ["S", "2i", 0.3794, 0.8183, 0.9217]], "relaxed_in": "r²SCAN+rVV10", "starting_structure": "a measured one from the Crystallography Open Database"}, "values": {"sites": {"C1": {"Vzz_1e21_V_per_m2": -3.56, "asymmetry": 0.62}, "C2": {"Vzz_1e21_V_per_m2": 1.72, "asymmetry": 0.17}, "C3": {"Vzz_1e21_V_per_m2": 0.85, "asymmetry": 0.76}, "C4": {"Vzz_1e21_V_per_m2": 3.33, "asymmetry": 0.11}, "C5": {"Vzz_1e21_V_per_m2": 1.88, "asymmetry": 0.17}, "C6": {"Vzz_1e21_V_per_m2": 2.47, "asymmetry": 0.28}, "C7": {"Vzz_1e21_V_per_m2": -3.34, "asymmetry": 0.18}, "C8": {"Vzz_1e21_V_per_m2": 0.88, "asymmetry": 0.88}, "C9": {"Vzz_1e21_V_per_m2": 3.82, "asymmetry": 0.33}, "C10": {"Vzz_1e21_V_per_m2": 4.63, "asymmetry": 0.15}, "C11": {"Vzz_1e21_V_per_m2": 2.8, "asymmetry": 0.21}, "C12": {"Vzz_1e21_V_per_m2": -3.74, "asymmetry": 0.3}, "C13": {"Vzz_1e21_V_per_m2": 2.86, "asymmetry": 0.57}, "C14": {"Vzz_1e21_V_per_m2": 1.68, "asymmetry": 0.77}, "C15": {"Vzz_1e21_V_per_m2": 2.0, "asymmetry": 0.8}, "C16": {"Vzz_1e21_V_per_m2": 3.54, "asymmetry": 0.18}, "H1": {"Vzz_1e21_V_per_m2": 2.92, "asymmetry": 0.11, "isotope": "2H", "quadrupole_coupling_size_MHz": 0.202, "highest_NQR_line_MHz": 0.157}, "H2": {"Vzz_1e21_V_per_m2": 2.66, "asymmetry": 0.05, "isotope": "2H", "quadrupole_coupling_size_MHz": 0.184, "highest_NQR_line_MHz": 0.141}, "H3": {"Vzz_1e21_V_per_m2": 2.71, "asymmetry": 0.05, "isotope": "2H", "quadrupole_coupling_size_MHz": 0.188, "highest_NQR_line_MHz": 0.143}, "H4": {"Vzz_1e21_V_per_m2": 2.75, "asymmetry": 0.02, "isotope": "2H", "quadrupole_coupling_size_MHz": 0.19, "highest_NQR_line_MHz": 0.143}, "H5": {"Vzz_1e21_V_per_m2": 2.82, "asymmetry": 0.02, "isotope": "2H", "quadrupole_coupling_size_MHz": 0.195, "highest_NQR_line_MHz": 0.147}, "H6": {"Vzz_1e21_V_per_m2": 2.68, "asymmetry": 0.08, "isotope": "2H", "quadrupole_coupling_size_MHz": 0.185, "highest_NQR_line_MHz": 0.142}, "H7": {"Vzz_1e21_V_per_m2": 2.68, "asymmetry": 0.01, "isotope": "2H", "quadrupole_coupling_size_MHz": 0.185, "highest_NQR_line_MHz": 0.14}, "H8": {"Vzz_1e21_V_per_m2": 2.85, "asymmetry": 0.06, "isotope": "2H", "quadrupole_coupling_size_MHz": 0.197, "highest_NQR_line_MHz": 0.151}, "H9": {"Vzz_1e21_V_per_m2": 2.7, "asymmetry": 0.08, "isotope": "2H", "quadrupole_coupling_size_MHz": 0.187, "highest_NQR_line_MHz": 0.144}, "H10": {"Vzz_1e21_V_per_m2": 2.76, "asymmetry": 0.01, "isotope": "2H", "quadrupole_coupling_size_MHz": 0.191, "highest_NQR_line_MHz": 0.143}, "H11": {"Vzz_1e21_V_per_m2": 2.65, "asymmetry": 0.03, "isotope": "2H", "quadrupole_coupling_size_MHz": 0.183, "highest_NQR_line_MHz": 0.139}, "H12": {"Vzz_1e21_V_per_m2": 2.7, "asymmetry": 0.1, "isotope": "2H", "quadrupole_coupling_size_MHz": 0.186, "highest_NQR_line_MHz": 0.144}, "H13": {"Vzz_1e21_V_per_m2": 2.81, "asymmetry": 0.05, "isotope": "2H", "quadrupole_coupling_size_MHz": 0.194, "highest_NQR_line_MHz": 0.148}, "H14": {"Vzz_1e21_V_per_m2": 2.69, "asymmetry": 0.06, "isotope": "2H", "quadrupole_coupling_size_MHz": 0.186, "highest_NQR_line_MHz": 0.142}, "H15": {"Vzz_1e21_V_per_m2": 2.86, "asymmetry": 0.08, "isotope": "2H", "quadrupole_coupling_size_MHz": 0.198, "highest_NQR_line_MHz": 0.152}, "H16": {"Vzz_1e21_V_per_m2": 2.49, "asymmetry": 0.03, "isotope": "2H", "quadrupole_coupling_size_MHz": 0.172, "highest_NQR_line_MHz": 0.13}, "H17": {"Vzz_1e21_V_per_m2": 2.66, "asymmetry": 0.05, "isotope": "2H", "quadrupole_coupling_size_MHz": 0.184, "highest_NQR_line_MHz": 0.14}, "O1": {"Vzz_1e21_V_per_m2": 15.0, "asymmetry": 0.15, "isotope": "17O", "quadrupole_coupling_size_MHz": 9.28, "highest_NQR_line_MHz": 2.77}, "O2": {"Vzz_1e21_V_per_m2": 17.1, "asymmetry": 0.72, "isotope": "17O", "quadrupole_coupling_size_MHz": 10.6, "highest_NQR_line_MHz": 2.93}, "O3": {"Vzz_1e21_V_per_m2": -13.9, "asymmetry": 0.22, "isotope": "17O", "quadrupole_coupling_size_MHz": 8.59, "highest_NQR_line_MHz": 2.55}, "N": {"Vzz_1e21_V_per_m2": -7.46, "asymmetry": 0.02, "Vzz_axis": "at 90° to its shortest bond (to C)", "isotope": "14N", "quadrupole_coupling_size_MHz": 3.69, "highest_NQR_line_MHz": 2.79}, "S1": {"Vzz_1e21_V_per_m2": -21.9, "asymmetry": 0.77, "isotope": "33S", "quadrupole_coupling_size_MHz": 36.7, "highest_NQR_line_MHz": 20.1}, "S2": {"Vzz_1e21_V_per_m2": 19.6, "asymmetry": 0.78, "isotope": "33S", "quadrupole_coupling_size_MHz": 32.9, "highest_NQR_line_MHz": 18.0}}}, "ground_state": {"method": "r²SCAN+rVV10", "program": "dft", "energy_above_hull_meV_per_atom": 191, "magnetic_order": "none"}, "notes_on_the_results": {"notes": ["By Löwdin's projections, N's p orbital along the axis of Vzz holds 1.51 electrons, and the two across it 1.18 each on average. These counts move charge from anions to cations, so they compare only between sites with like neighbours, and to about 0.03 electron. In our tests such counts followed large changes of a gradient, but not always those of about 10%.", "Where the asymmetry is near 1, Vzz's sign and axis say little.", "The remaining notes are on the crystal's structure and ground state.", "Its volume ends 6% smaller than in the measured structure from which it began. The calculation leaves out thermal and zero-point expansion."]}, "run_times": {"this_property": ["r²SCAN+rVV10 single point with electric field gradients (78 atoms, 60 k-points): 64 s on 16 vCPUs (Intel Xeon).", "r²SCAN+rVV10 single point (78 atoms, 60 k-points): 93 s on 16 vCPUs (Intel Xeon).", "Together these used 42 vCPU-minutes."]}}